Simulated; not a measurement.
{"formula": "CsPuSnI6", "space_group": "P312", "property": "magnetic ground state among collinear orders", "method": {"name": "r²SCAN+rVV10", "program": "dft", "known_error": "On compounds of Ce, Yb and the actinides in our tests, it told rightly whether a magnet has a net moment or is an antiferromagnet in 29 of 41, and gave moments to 30 of 43 that have no magnetic order."}, "notes": ["The moments are spins alone, and a site's is that within a sphere whose radius is about 0.4 of its atom's shortest bond.", "The values with spin–orbit coupling rest on a further run, with no atom moved and the spins started along c. All the others leave it out. A small change in an actinide's spin doesn't show that the coupling matters little.", "A partly filled 5f shell has several states in r²SCAN, and a calculation can end in one that is up to 0.1 eV per atom above the lowest, with another gap and another ranking of the magnetic orders.", "The moments on plutonium are the spins alone, without the orbital moment, which opposes the spin and is usually as large or larger. The real moments on plutonium, and their order, may be quite different, or they may vanish. With five 5f electrons plutonium's real moment is about 1 μB at most, and with six it is zero, so a larger spin here doesn't mean a larger real moment.", "r²SCAN puts the filled 5f levels of plutonium too high and the empty ones too low, so the real gap may be much wider than r²SCAN's, as it was by 1.5 to 2 eV in our tests of three dioxides.", "With spin–orbit coupling a gap in r²SCAN+rVV10 is usually too narrow, so it needn't be nearer the real one than the gap without."], "caution": "Some of these results are doubtful; see the notes after them.", "structure": {"cell": {"a": 8.149, "c": 7.819}, "sites": [["Cs", "1a", 0, 0, 0], ["Pu", "1d", "1/3", "2/3", 0.5], ["Sn", "1f", "2/3", "1/3", 0.5], ["I", "6l", 0.0058, 0.3881, 0.2636]], "relaxed_in": "r²SCAN+rVV10", "starting_structure": "a calculated one from the Alexandria database"}, "values": {"magnetic_order": "ferromagnetic", "kind_of_order_is_decided_in_this_method": false, "net_moment_μB_per_formula_unit": 5.0, "magnetisation_T": 0.13, "site_moments_μB": {"Pu": 4.93}, "with_spin_orbit": {"sizes_of_spin_moments_μB": {"Pu": 4.76}, "net_spin_moment_μB_per_formula_unit": 4.87}, "without_it_on_the_same_k_points": {"sizes_of_spin_moments_μB": {"Pu": 4.93}, "net_spin_moment_μB_per_formula_unit": 5.0}, "list_of_orders_from_another_structure_or_filling": [{"order": "spins opposed in all of the Pu–Pu pairs at 7.89 Å and 2/3 at 8.10 Å", "energy_meV_per_magnetic_atom": -0.2}, {"order": "spins opposed in none of the Pu–Pu pairs at 7.89 Å and 2/3 at 8.10 Å", "energy_meV_per_magnetic_atom": -0.1}, {"order": "parallel spins", "energy_meV_per_magnetic_atom": 0}, {"order": "spins opposed in all of the Pu–Pu pairs at 7.89 Å and none at 8.10 Å", "energy_meV_per_magnetic_atom": 0.0}]}, "ground_state": {"method": "r²SCAN+rVV10", "program": "dft", "energy_above_hull_meV_per_atom": 43}, "notes_on_the_results": {"notes": ["By their coarse meshes of k-points, the list's energies can be several meV off.", "The runs in the list of orders had another structure, spin state or filling of the orbitals than the ground state, so their energies don't measure the coupling of its spins.", "The magnetic order is undecided, since the lowest states are too close to rank with confidence. One of them has opposed spins and no net moment, and the values are for another. The spins lie 7.9 Å or more apart and hardly couple, so they would be paramagnetic at all but the lowest temperatures.", "This is the lowest state found from eight collinear starts. The list's distances and energies, per Pu, are from rougher runs with fewer k-points, on the structure to which parallel spins first relaxed. With the two compared states relaxed and with the full k-points, the best other state lies 0.2 meV per Pu higher.", "Parallel spins gain 26 meV per Pu by a distortion that changes the crystal's symmetry, to which an opposed order led, and the comparison allows for that. Much of that gain may come from another filling of the f orbitals, and not from the atoms' moves.", "A distortion to a lower symmetry strains the crystal by up to 1.3% and shifts atoms by up to 0.05 Å, which is averaged out in the structure that is given."]}}